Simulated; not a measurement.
{"formula": "Ca11Si4O18S", "space_group": "I4/mmm", "property": "Seebeck coefficient against doping and temperature", "of": {"carriers": "holes"}, "method": {"name": "Boltzmann equation at a constant relaxation time, on HSE06's bands with spin–orbit coupling", "program": "The DFT code and BoltzTraP2 26.3.1", "known_error": "In our only tests with gaps over 1 eV in r²SCAN, on three oxides and TiCoSb, whose gaps reach 2.2 eV, it fell short of all 14 measured coefficients, typically by a third. Our tests had bands that were fitted to HSE06's levels at fewer k-points."}, "notes": ["Each mass is that of one parabolic band with as many holes and the same conductivity or Seebeck coefficient.", "The values without an axis are for grains of all orientations side by side.", "While one sign of carrier conducts, the coefficient depends on how the relaxation time changes with energy, and not on its length. The second set of values has scattering in proportion to the density of states, which in doped crystals missed measurements by more, nearly always falling short, and sometimes had the wrong sign.", "Doping only moves the Fermi level in the static crystal's bands, which is crude at 10²¹ per cm³. Phonon drag and polarons are left out, and whether the crystal can be so doped or so heated isn't calculated.", "The remaining notes are on the crystal's structure and ground state.", "A measured crystal that otherwise matches it is reported with a distortion to a lower symmetry, which the calculated one lacks.", "The gap in r²SCAN is typically 20 to 30% too narrow, by our tests."], "caution": "Some of these results are doubtful; see the notes after them.", "values": {"net_doping_per_cm3": [1e+18, 1e+19, 1e+20, 1e+21], "seebeck_coefficient_microvolt_per_K": {"300 K": [756, 558, 359, 159], "600 K": [791, 593, 394, 192], "900 K": [834, 635, 437, 240]}, "seebeck_coefficient_with_scattering_by_density_of_states_microvolt_per_K": {"300 K": [730, 532, 336, 155], "600 K": [837, 638, 441, 254], "900 K": [986, 788, 590, 404]}, "seebeck_coefficient_by_axis_microvolt_per_K": {"a": {"300 K": [757, 558, 360, 159], "600 K": [780, 582, 382, 177], "900 K": [788, 590, 390, 185]}, "c": {"300 K": [744, 546, 349, 162], "600 K": [967, 768, 572, 393], "900 K": [1059, 860, 662, 463]}}, "conductivity_over_relaxation_time_1e18_per_ohm_m_s": {"300 K": [0.0024, 0.024, 0.24, 2.1], "600 K": [0.0016, 0.016, 0.16, 1.4], "900 K": [0.0012, 0.012, 0.12, 1.2]}, "conductivity_over_relaxation_time_by_axis_1e18_per_ohm_m_s": {"a": {"300 K": [0.0035, 0.035, 0.35, 3.1], "600 K": [0.0022, 0.022, 0.22, 2.0], "900 K": [0.0016, 0.015, 0.15, 1.4]}, "c": {"300 K": [0.00027, 0.0027, 0.027, 0.22], "600 K": [0.00029, 0.0029, 0.029, 0.29], "900 K": [0.00063, 0.0063, 0.064, 0.69]}}, "fermi_level_below_the_valence_band_top_eV": {"300 K": [-0.18, -0.12, -0.06, 0.01], "600 K": [-0.4, -0.28, -0.16, -0.03], "900 K": [-0.63, -0.45, -0.27, -0.08]}, "conductivity_mass_in_electron_masses": {"300 K": [12, 12, 12, 13], "600 K": [18, 18, 18, 20], "900 K": [23, 23, 23, 24]}, "seebeck_mass_in_electron_masses": {"300 K": [7.7, 7.6, 7.6, 6.6], "600 K": [5.0, 5.0, 5.0, 4.5], "900 K": [4.6, 4.6, 4.6, 4.5]}, "highest_power_factor_over_relaxation_time_1e10_W_per_m_K2_s": {"300 K": 5.7, "600 K": 5.2, "900 K": 6.7}, "doping_at_that_power_factor_per_cm3": {"300 K": 7e+20, "600 K": 9e+20, "900 K": 1e+21}, "seebeck_coefficient_at_that_power_factor_microvolt_per_K": {"300 K": 190, "600 K": 199, "900 K": 240}, "gap_of_these_bands_eV": 5.0}, "structure": {"cell": {"a": 10.425, "c": 8.829}, "sites": [["Ca", "2a", 0, 0, 0], ["Ca", "4c", 0, 0.5, 0], ["Ca", "16n", 0, 0.2492, 0.3011], ["Si", "8h", 0.2107, 0.2107, 0], ["O", "4d", 0, 0.5, 0.25], ["O", "16l", 0.1813, 0.3642, 0], ["O", "16m", 0.1446, 0.1446, 0.149], ["S", "2b", 0, 0, 0.5]], "relaxed_in": "r²SCAN", "starting_structure": "a measured one from the Crystallography Open Database"}, "ground_state": {"method": "r²SCAN", "program": "dft", "energy_above_hull_meV_per_atom": 21, "magnetic_order": "none"}, "notes_on_the_results": {"notes": ["The holes are so heavy that they may hop rather than move in bands, which the calculation assumes.", "HSE06's levels were calculated at every k-point. A rough fit to them, from r²SCAN's bands, served only to choose the first of those k-points.", "The bands have a gap of 5.00 eV, against a gap of 4.18 eV in r²SCAN with spin–orbit coupling.", "Within 0.3 eV of their top, the valence bands have maxima at Γ (one valley), at Γ (one valley, 0.04 eV lower), at the zone-boundary point k = (0.5, 0.5, 0) (one valley, 0.23 eV lower) and at the zone-boundary point k = (1, 0, 0) (one valley, 0.26 eV lower). Here k is in the reciprocal axes of the conventional cell. Valleys with a barrier of under 15 meV between them count as one. Where two bands cross, the interpolation can make the crossing look like a valley.", "The sums count the calculated bands' states within 1.2 eV of the band edges, with BoltzTraP2's limit on the Fermi function's argument (fd._FD_XMAX) set to 60. For the second set, our script finds the mean squared velocity at each energy in bins of 0.005 meV, on up to eight randomly shifted k-meshes.", "BoltzTraP2 interpolated the bands from 51 k-points that symmetry leaves distinct, and misses further points near the edges by about 1 meV. As a check, the sums were repeated with those further points in the interpolation, with other random shifts. That changes the given tables of Seebeck coefficients and conductivities by 3% or less, with a coefficient's size taken as at least 86 μV/K and at most 500.", "The highest power factor is sought among the dopings of 10¹⁷ to 10²¹ per cm³ that give the coefficient the carriers' own sign, and leave the Fermi level within 0.5 eV of the gap. At 900 K it is still rising at one of those limits.", "The remaining notes are on the crystal's structure and ground state.", "The crystal's relaxation began in space group I-4m2 with 34 atoms in the primitive cell, and ended within 0.03 Å of the higher symmetry of space group I4/mmm."]}, "run_times": {"this_property": ["r²SCAN+SOC single point with band energies, 7 runs (34 atoms, 3×3×3 k-mesh): from 17 s (bands at 4 k-points) to 66 s (bands at 34 k-points) on 16 vCPUs (AMD EPYC), summing to 4.8 min.", "Gaussian-process model of a hybrid's correction to the bands, 5 runs: 1 to 3 s each on 4 vCPUs (AMD EPYC), summing to 9 s.", "HSE06+SOC single point with band energies, 9 runs (34 atoms, 2×2×2 k-mesh, bands at 6 k-points, light settings): 55 to 79 s each on 32 vCPUs (AMD EPYC), summing to 11 min.", "HSE06+SOC single point with band energies, 5 runs (34 atoms, 2×2×2 k-mesh, light settings): from 4.2 min (bands at 6 k-points) to 22 min (bands at 35 k-points) on 32 vCPUs (Intel Xeon), summing to 71 min.", "BoltzTraP2, band interpolation and Boltzmann transport, 2 runs (34 atoms, 10 bands): 11 s (51 irreducible k-points) and 12 s (79 irreducible k-points) on 4 vCPUs (Intel Xeon).", "BoltzTraP2, band interpolation and search for valleys (34 atoms, 10 bands, 51 irreducible k-points): 3 s on 4 vCPUs (Intel Xeon).", "Together these used 45 vCPU-hours."]}}